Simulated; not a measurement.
{"formula": "ZnSnAsP", "space_group": "I2_12_12_1", "property": "point defect", "of": {"defect": "C on As's site"}, "method": {"name": "HSE06 supercell at one k-point, with the atoms held where r²SCAN left them after a search in PBEsol, and corrected for its size", "program": "VASP 6.6.1, with our DFT code for the band gap and the permittivities, and pydefect 0.10.1 for the correction", "known_error": "Only two deep acceptors' levels were checked, which were 0.06 and 0.13 eV deeper than measured."}, "notes": ["Charges from +1 to −1 were calculated, in a supercell of 48 atoms whose images lie 10.8 Å apart. There, at one mean-value k-point, away from Γ, VASP relaxed eight defect structures with PBEsol, and then, with r²SCAN, the best at each charge that the defect held. A relaxation stops, often at its first step in the second functional, once it is predicted to gain under 4 meV more in the first or 8 meV in the second, and that gain is counted. One that runs out of steps may have up to 50 meV left. The size correction (after Kumagai and Oba) uses a static permittivity of 14.1 to 14.3 by axis.", "Only the nearest neighbours are listed, so longer bonds may be left out.", "A shallow level's depth isn't the hybrid's own, since the model takes its mass and permittivity from the study in r²SCAN."], "caution": "Some of these results are doubtful; see the notes after them.", "values": {"host_band_gap_eV": 1.14, "stable_charges": [0, -1], "transition_levels": [{"charges": "0/-1", "above_valence_band_eV": 0.02, "below_conduction_band_eV": 1.12, "kind": "shallow acceptor"}]}, "structure": {"cell": {"a": 5.737, "b": 5.766, "c": 11.557}, "sites": [["Zn", "4c", 0, 0.25, 0.1164], ["Sn", "4c", 0, 0.25, 0.6236], ["As", "4a", 0.779, 0, 0.25], ["P", "4b", 0.25, 0.0169, 0]], "relaxed_in": "r²SCAN", "starting_structure": "a calculated one, made by putting other elements into a structure from the Materials Project or the Crystallography Open Database and relaxing it with the learned potential PET-OMat"}, "ground_state": {"method": "r²SCAN", "program": "our DFT code", "energy_above_hull_meV_per_atom": 5, "magnetic_order": "none"}, "notes_on_the_results": {"notes": ["VASP then ran HSE06 on two of the defect's structures and on the perfect cell, with the atoms held. Those are the states that were stable in r²SCAN or might become so, and the hybrid hasn't tested any other charge. The valence-band top is the perfect cell's highest level, moved by r²SCAN's step from its k-point to the true top, and the gap of 1.1 eV is HSE06's by our DFT code. These values leave out spin–orbit coupling, which narrows the ground state's gap by 0.06 eV.", "As the Fermi level rises through the gap, the defect's charge goes from 0 to −1. (0/−1) is shallow: no deeper state of its hole was found, and a hydrogen-like model with a calculated band mass of 0.3 free-electron masses binds it by roughly 0.021 eV. No positive state was found to be stable in the gap.", "Counting from the valence-band top, the study from r²SCAN's energies, in the same gap, has (0/−1) shallow, about 0.021 eV from the valence-band top by a hydrogen-like model.", "At a charge of −1, it has 2 Zn at 2.05 Å and 2 Sn at 2.18 Å, where As had 2 Zn at 2.46 Å and 2 Sn at 2.60 Å.", "In HSE06 some of the charge is in a band at a charge of 0, so that state is left out.", "These further numbers aren't settled. A state at a charge of 0 isn't counted, since some of the charge is in a band. If it is counted, then by HSE06's own states, at 0 and −1, (0/−1) lies 0.11 eV above the valence-band top. The energy of so spread a hole depends on the cell. At its one k-point, the perfect crystal's highest filled level lies 0.15 eV below the valence-band top, and the hole gains up to 0.11 eV by exchange with itself.", "The remaining notes are on the crystal's structure and ground state.", "At its size, the gap in r²SCAN is typically 20 to 40% too narrow, by our tests, and can be under half the real one."]}, "run_times": {"this_property": ["Our DFT code, r²SCAN single point (8 atoms, 48 k-points): 7 s on 4 vCPUs (AMD EPYC).", "Our DFT code, HSE06 single point with band energies (8 atoms, 75 k-points, bands at 1 k-point): 56 s on 16 vCPUs (AMD EPYC).", "Our DFT code, r²SCAN single point with band energies (8 atoms, 5×5×5 k-mesh, bands at 4 k-points): 12 s on 4 vCPUs (AMD EPYC).", "Our DFT code, r²SCAN DFPT Γ-point phonons, permittivity and Born charges with their ground state (8 atoms, 200 k-points, further k-points of its own for the field's response): 6.9 min on 16 vCPUs (AMD EPYC).", "pydefect, finite-size charge corrections, 8 runs: 2 to 5 s each on 4 vCPUs, summing to 23 s.", "Its runs, timed or not, include those on the perfect crystal, and the semilocal search for the defect's structures."]}}